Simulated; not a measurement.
{"material": "amorphous SiO₂/largely crystalline HfO₂ with an oxide layer of 50% Be and 50% Nb, at 10.9×10¹⁴ cations/cm²", "family": "thinner and thicker dipole layers between amorphous silica and largely crystalline hafnia", "design": {"dopant": "Nb", "codopant": "Be", "share": 50, "cations": 12}, "added_cations_1e14_per_cm2": {"Be": 5.44, "Nb": 5.44}, "method": "Learned potentials made this structure. NEP89 quenched the two films, and PET-MAD relaxed them, and then, with every mass set to 25 u, melted the middle of the stack at 5000 K, held it at 3200 K for 4.5 ps, cooled it to 1400 K in 9 ps and then to 100 K, and relaxed it. r²SCAN at 500 eV (PAW, Γ point, dipole correction) then relaxed it for up to 12 steps, towards 0.12 eV/Å. Atoms tagged 0 stayed where the potentials put them, and those tagged 2 moved as one body. The undoped stacks' and crystalline oxides' values were calculated beforehand in the DFT code, with the same PAW files. A threshold shift is the vacuum step of a blank, which is the same stack with a layer of HfO₂, less this stack's. The blank's layer has as many cations as this one. What HSE06 adds to the blank is taken from a blank with eight. No cell was tested for whether bonds still join the silica to the hafnia.", "check_against_measurements": "At this dose the method failed its check. With La, Al and Y, mean shifts from the blank were 0.37 V off, where predicting no shift gives 0.29, though the three came out in the measured order. From the stack with no layer, which wasn't the check's zero, they were 0.20 V off. The measured values were interpolated or scaled from other doses, and the other elements and quantities are unchecked at this one. No measured shift was compared for Be. No measured shift was compared for Nb.", "limits": "There is no silicon channel, gate metal or fixed charge, and the layer was put at the interface by hand. The potentials have no explicit long-range electrostatics. PET-MAD's energies favour large dipoles more than r²SCAN's do, so it probably exaggerates differences between layers. The slab's free faces can set its gap. The melt's height is fixed by an assumed volume for each oxide, which the added thickness mostly repeats.", "note": "This is one small glass. Its step scatters from glass to glass by 0.6 to 1.2 V, depending on the layer, so only the mean of many is a prediction. A state's shares are as the DFT code divides it among the atoms, and another division would give other shares.", "zero_of_the_shifts": "The blank only adds HfO₂ to HfO₂, which should shift nothing, yet its vacuum step lies 0.41 ± 0.05 V from that of the stack with no layer, for an unknown cause. So the zero of these shifts is unsure by about that much, and those from the blank were mostly more negative than the measured ones. This layer's mean shift is negative from the blank and positive from the stack with no layer, so the calculation doesn't show which way it moves a threshold.", "threshold_shift_of_all_cells_V": {"mean": -0.128, "standard_error": 0.07, "cells": 126, "mean_from_the_stack_with_no_layer": 0.292}, "r2SCAN": {"vacuum_step_hafnia_less_silica_eV": -0.01, "slab_gap_eV": 2.864, "highest_filled_state_shares": {"O": 0.93, "Si": 0.0, "Hf": 0.06, "Be": 0.0, "Nb": 0.0}, "lowest_empty_state_shares": {"O": 0.3, "Si": 0.01, "Hf": 0.03, "Be": 0.0, "Nb": 0.67}, "threshold_shift_V": -1.967, "largest_force_left_eV_per_angstrom": 0.578, "dopants": {"Be": {"effective_coordination_number": 3.4, "oxygen_bond_angstrom": 1.619, "share_of_its_oxygens_on_Si": 0.65, "share_of_its_oxygens_on_Hf": 0.06}, "Nb": {"effective_coordination_number": 5.02, "oxygen_bond_angstrom": 1.945, "share_of_its_oxygens_on_Si": 0.19, "share_of_its_oxygens_on_Hf": 0.46}}, "Si_O_Si_bridges": 41, "oxygens_on_one_Si": 13, "O_O_bonds": 0}, "structure_from_the_learned_potentials": {"cell_angstrom": [10.5, 10.5, 30.0], "elements": "O O Si O Si O O O O O Si Si O O O O O O O Si O O Si O O O O O Si O O O O Si O Si O Si O O Si O O O Si O O O Si O Si Si Si Si Si O O O O O O O O O Si Si Si Si O Si O Si Hf O O O Hf Hf O O O O O O Hf Hf O O O O O O O O O O O O O O O Hf Hf O O Hf Hf O O Hf Hf O O O Hf O O Hf Hf Hf O Hf O O O O O Hf O O Hf Hf O Hf O O O O Hf Hf O O Hf Hf O O O O O Be Be O Nb Be O O O O O Be O O O Nb Nb Nb Be Nb O Be O O O Nb O O O", "tags": "000100110111100000111011001101010000010101100100101111111100111110000000112212212121222121111221222222112111122221221122112121122211211112121112111111111111111111111111111111111", "positions_angstrom": [[3.497, 2.172, 6.389], [4.709, 10.22, 8.716], [0.591, 2.062, 8.751], [7.31, 2.525, 9.615], [2.102, 1.363, 6.399], [1.678, 7.81, 5.291], [4.448, 0.206, 13.686], [1.42, 7.115, 12.176], [9.574, 1.588, 8.407], [8.697, 0.396, 10.639], [7.502, 4.197, 9.713], [10.209, 3.69, 10.868], [6.981, 5.264, 10.86], [1.025, 2.388, 5.734], [9.637, 4.157, 6.482], [4.038, 8.484, 5.943], [7.383, 0.137, 8.358], [5.687, 0.768, 6.549], [5.226, 7.415, 10.603], [2.041, 5.634, 11.771], [0.883, 4.742, 11.126], [10.448, 8.305, 9.024], [4.4, 1.036, 9.56], [9.135, 4.193, 9.741], [1.365, 6.654, 7.672], [8.922, 6.267, 8.102], [7.657, 7.723, 9.765], [2.457, 8.074, 9.922], [2.509, 8.99, 6.049], [0.076, 9.095, 11.715], [2.26, 10.498, 5.524], [2.606, 4.797, 13.038], [4.19, 7.248, 8.32], [8.236, 1.189, 9.226], [9.948, 6.637, 5.756], [6.011, 10.142, 7.69], [7.526, 5.428, 6.062], [3.832, 7.104, 9.894], [5.747, 3.474, 6.464], [9.644, 6.66, 10.813], [4.978, 2.168, 7.003], [8.969, 7.284, 14.584], [0.567, 2.351, 10.333], [4.911, 2.234, 8.646], [9.001, 5.64, 6.61], [7.001, 7.433, 12.389], [5.216, 6.1, 6.424], [1.629, 1.094, 7.947], [9.788, 2.416, 13.453], [0.963, 3.523, 8.111], [6.126, 7.5, 13.751], [9.196, 7.243, 9.395], [3.678, 9.234, 13.745], [2.209, 3.434, 13.853], [6.764, 6.917, 10.885], [3.228, 5.797, 10.644], [6.302, 6.005, 14.392], [0.648, 3.186, 13.91], [6.573, 4.87, 8.516], [2.074, 9.091, 7.602], [4.615, 7.959, 13.384], [3.821, 1.106, 10.962], [10.235, 1.005, 12.764], [8.733, 2.323, 14.619], [9.412, 10.285, 12.065], [6.244, 4.941, 6.91], [4.938, 7.596, 6.952], [1.471, 7.997, 8.597], [6.199, 8.6, 7.224], [1.042, 6.544, 6.072], [1.518, 5.007, 5.789], [0.704, 3.779, 6.508], [9.863, 8.995, 20.616], [4.49, 2.663, 20.925], [6.32, 6.554, 22.894], [9.82, 4.031, 22.704], [6.215, 3.633, 20.717], [8.07, 5.438, 23.186], [8.065, 9.317, 24.64], [6.204, 2.284, 19.048], [6.32, 4.029, 22.702], [1.465, 5.437, 17.361], [2.819, 6.553, 22.895], [9.824, 7.837, 18.722], [4.569, 5.439, 23.186], [1.068, 0.191, 23.172], [8.073, 6.878, 24.706], [8.053, 2.654, 20.784], [9.819, 1.31, 22.886], [9.866, 2.342, 19.066], [8.148, 7.916, 20.755], [1.053, 2.537, 20.884], [4.795, 5.223, 21.026], [4.567, 9.318, 24.644], [4.569, 6.878, 24.709], [1.035, 5.13, 21.02], [6.316, 9.282, 22.69], [4.568, 4.064, 24.655], [9.82, 6.556, 22.884], [4.567, 1.623, 24.7], [9.82, 9.284, 22.688], [6.32, 8.028, 24.276], [4.595, 6.377, 19.362], [4.621, 10.287, 20.964], [2.819, 9.279, 22.69], [8.088, 6.432, 19.349], [9.816, 3.816, 20.589], [0.781, 0.291, 17.187], [5.966, 0.731, 15.752], [1.068, 5.439, 23.185], [9.82, 8.026, 24.271], [1.07, 4.065, 24.657], [1.069, 1.622, 24.703], [2.934, 7.512, 18.967], [2.819, 8.028, 24.277], [2.818, 1.305, 22.884], [8.072, 5.195, 21.073], [2.868, 4.118, 17.36], [9.819, 2.772, 24.284], [6.319, 2.771, 24.282], [4.709, 2.671, 16.776], [1.044, 1.192, 19.274], [8.068, 4.064, 24.658], [6.616, 4.827, 19.019], [2.817, 4.029, 22.701], [4.566, 7.839, 20.866], [7.938, 10.485, 20.933], [4.567, 0.189, 23.17], [1.064, 6.877, 24.706], [6.319, 1.306, 22.888], [8.078, 1.341, 19.232], [2.783, 3.546, 20.69], [8.069, 1.622, 24.704], [2.911, 8.998, 20.521], [1.068, 10.425, 20.96], [2.612, 10.155, 18.809], [1.053, 7.88, 20.647], [1.068, 9.317, 24.642], [1.168, 6.266, 19.203], [8.069, 0.192, 23.171], [6.941, 10.142, 18.401], [4.657, 5.072, 17.544], [6.252, 9.087, 20.541], [2.819, 2.771, 24.28], [1.091, 8.389, 16.772], [2.975, 2.074, 13.332], [8.489, 9.625, 13.172], [2.694, 9.649, 12.475], [7.96, 6.622, 17.24], [6.002, 4.494, 14.621], [8.394, 8.808, 14.5], [9.311, 3.332, 12.155], [2.594, 9.744, 16.862], [1.606, 8.731, 11.904], [2.894, 5.021, 19.347], [8.637, 9.466, 16.14], [9.72, 10.334, 19.026], [5.312, 3.223, 14.128], [7.906, 2.527, 17.294], [10.404, 7.501, 11.765], [2.877, 3.493, 15.332], [2.387, 2.606, 18.66], [2.884, 8.911, 15.077], [6.353, 9.707, 16.626], [6.214, 3.52, 17.566], [8.251, 5.914, 15.607], [8.523, 3.139, 15.904], [4.396, 1.876, 14.979], [6.276, 7.524, 19.092], [3.365, 0.766, 12.489], [9.389, 4.54, 15.831], [6.916, 4.216, 15.836], [6.692, 8.544, 14.886], [10.067, 9.257, 17.345], [3.053, 0.816, 16.054], [4.647, 9.202, 17.038], [9.797, 5.258, 19.157]]}, "structure_after_r2SCAN": {"cell_angstrom": [10.5, 10.5, 30.0], "elements": "O O Si O Si O O O O O Si Si O O O O O O O Si O O Si O O O O O Si O O O O Si O Si O Si O O Si O O O Si O O O Si O Si Si Si Si Si O O O O O O O O O Si Si Si Si O Si O Si Hf O O O Hf Hf O O O O O O Hf Hf O O O O O O O O O O O O O O O Hf Hf O O Hf Hf O O Hf Hf O O O Hf O O Hf Hf Hf O Hf O O O O O Hf O O Hf Hf O Hf O O O O Hf Hf O O Hf Hf O O O O O Be Be O Nb Be O O O O O Be O O O Nb Nb Nb Be Nb O Be O O O Nb O O O", "tags": "000100110111100000111011001101010000010101100100101111111100111110000000112212212121222121111221222222112111122221221122112121122211211112121112111111111111111111111111111111111", "positions_angstrom": [[3.497, 2.172, 6.389], [4.709, 10.22, 8.716], [0.591, 2.062, 8.751], [7.322, 2.532, 9.63], [2.102, 1.363, 6.399], [1.678, 7.81, 5.291], [4.645, 0.082, 13.482], [1.444, 7.038, 12.238], [9.574, 1.588, 8.407], [8.762, 0.388, 10.569], [7.505, 4.204, 9.716], [10.247, 3.718, 10.837], [6.983, 5.299, 10.838], [1.025, 2.388, 5.734], [9.637, 4.157, 6.482], [4.038, 8.484, 5.943], [7.383, 0.137, 8.358], [5.687, 0.768, 6.549], [5.23, 7.429, 10.566], [2.072, 5.621, 11.728], [0.908, 4.786, 11.018], [10.448, 8.305, 9.024], [4.384, 1.033, 9.539], [9.137, 4.203, 9.741], [1.365, 6.654, 7.672], [8.922, 6.267, 8.102], [7.659, 7.736, 9.64], [2.457, 8.07, 9.911], [2.509, 8.99, 6.049], [0.069, 9.026, 11.777], [2.26, 10.498, 5.524], [2.738, 4.701, 12.882], [4.19, 7.248, 8.32], [8.236, 1.189, 9.226], [9.948, 6.637, 5.756], [6.011, 10.142, 7.69], [7.526, 5.428, 6.062], [3.827, 7.116, 9.882], [5.747, 3.474, 6.464], [9.571, 6.711, 10.9], [4.978, 2.168, 7.003], [9.293, 7.36, 13.778], [0.592, 2.369, 10.319], [4.911, 2.234, 8.646], [9.001, 5.64, 6.61], [7.086, 7.618, 12.2], [5.216, 6.1, 6.424], [1.629, 1.094, 7.947], [10.018, 2.335, 13.343], [0.963, 3.523, 8.111], [6.313, 7.5, 13.601], [9.222, 7.236, 9.431], [3.826, 9.158, 13.646], [2.445, 3.336, 13.702], [6.784, 6.96, 10.778], [3.244, 5.788, 10.582], [6.586, 5.966, 14.041], [0.902, 3.05, 13.772], [6.573, 4.87, 8.516], [2.074, 9.091, 7.602], [4.756, 7.857, 13.39], [3.748, 1.061, 10.908], [10.444, 0.976, 12.572], [9.05, 2.138, 14.565], [9.502, 10.302, 11.959], [6.244, 4.941, 6.91], [4.938, 7.596, 6.952], [1.471, 7.997, 8.597], [6.199, 8.6, 7.224], [1.042, 6.544, 6.072], [1.518, 5.007, 5.789], [0.704, 3.779, 6.508], [10.264, 9.389, 20.226], [4.944, 3.085, 20.544], [6.819, 6.96, 22.487], [10.319, 4.437, 22.297], [6.678, 4.011, 20.335], [8.569, 5.844, 22.779], [8.564, 9.724, 24.233], [6.662, 2.632, 18.719], [6.819, 4.435, 22.295], [1.941, 5.698, 16.842], [3.318, 6.959, 22.489], [9.905, 8.309, 18.382], [5.068, 5.845, 22.779], [1.567, 0.597, 22.765], [8.572, 7.285, 24.299], [8.56, 3.067, 20.374], [10.318, 1.716, 22.479], [10.404, 2.75, 18.699], [8.535, 8.274, 20.445], [1.587, 2.95, 20.53], [5.262, 5.633, 20.581], [5.066, 9.724, 24.237], [5.068, 7.284, 24.302], [1.559, 5.547, 20.583], [6.816, 9.688, 22.284], [5.066, 4.471, 24.248], [10.318, 6.962, 22.477], [5.066, 2.029, 24.294], [10.319, 9.69, 22.282], [6.819, 8.434, 23.87], [5.15, 6.752, 18.851], [5.122, 10.656, 20.586], [3.318, 9.685, 22.283], [8.543, 6.777, 18.966], [10.344, 4.24, 20.187], [1.326, 0.322, 16.707], [6.364, 0.741, 15.463], [1.567, 5.845, 22.778], [10.319, 8.432, 23.864], [1.569, 4.471, 24.25], [1.568, 2.028, 24.296], [3.513, 8.054, 18.287], [3.318, 8.434, 23.87], [3.317, 1.711, 22.478], [8.597, 5.582, 20.652], [3.36, 4.419, 16.947], [10.318, 3.178, 23.877], [6.818, 3.177, 23.875], [5.205, 2.872, 16.462], [1.556, 1.605, 18.973], [8.567, 4.47, 24.252], [7.022, 5.213, 18.634], [3.316, 4.435, 22.294], [5.063, 8.208, 20.312], [8.486, 10.857, 20.544], [5.066, 0.595, 22.763], [1.563, 7.283, 24.299], [6.818, 1.712, 22.481], [8.593, 1.758, 18.86], [3.28, 4.049, 20.272], [8.568, 2.029, 24.298], [3.419, 9.405, 20.16], [1.506, 10.818, 20.611], [3.087, 10.631, 18.573], [1.521, 8.312, 20.005], [1.567, 9.723, 24.236], [1.665, 6.672, 18.609], [8.568, 0.598, 22.764], [7.41, 10.486, 18.116], [5.17, 5.358, 17.03], [6.779, 9.476, 20.111], [3.318, 3.177, 23.873], [1.434, 8.375, 16.925], [3.208, 1.969, 13.236], [8.435, 9.851, 13.032], [2.761, 9.512, 12.436], [8.515, 6.652, 16.731], [6.374, 4.423, 14.229], [8.593, 8.884, 14.196], [9.423, 3.348, 12.167], [3.105, 9.596, 16.849], [1.578, 8.617, 11.942], [3.392, 5.538, 18.863], [9.014, 9.49, 15.76], [10.244, 10.747, 18.604], [5.632, 3.162, 13.833], [8.396, 2.857, 17.052], [10.166, 7.427, 12.158], [3.177, 3.429, 15.141], [2.884, 3.028, 18.327], [3.074, 8.896, 15.023], [6.829, 9.786, 16.41], [6.638, 3.804, 17.203], [8.621, 6.016, 15.061], [8.827, 3.305, 15.555], [4.723, 1.808, 14.78], [6.827, 7.915, 18.533], [3.471, 0.643, 12.418], [9.781, 4.675, 15.162], [7.396, 4.235, 15.385], [7.019, 8.434, 14.727], [10.456, 9.546, 17.0], [3.704, 0.727, 15.987], [5.143, 9.236, 16.787], [10.327, 5.696, 18.729]]}, "run_times": ["melt and quench of 2 cells with the learned potential PET-MAD, 64 runs (177 atoms): 2,100 to 5,420 s each on 4 vCPUs (AMD EPYC, Intel Xeon).", "r²SCAN relaxation, 127 runs (177 atoms): 115 to 738 s each on 16 vCPUs (AMD EPYC, Intel Xeon).", "HSE06 single point, 4 runs (177 atoms): 435 to 541 s each on 16 vCPUs (AMD EPYC)."]}